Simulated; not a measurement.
{"formula": "Cs2BeHfS4", "space_group": "Fddd", "property": "electric field gradients and quadrupole couplings", "method": {"name": "r²SCAN+rVV10", "program": "dft", "known_error": "In our tests on 74 crystals, 83 quadrupole couplings of various elements lay typically 10% from the measured ones, and within 25% four times in five, though small ones can be far off."}, "notes": ["The gradients are for atoms at rest. Vzz is the tensor's principal value of largest size. A coupling is the size of eQVzz/h, for the isotope's tabulated quadrupole moment Q (Stone, IAEA, INDC(NDS)-0833, 2021).", "Spin–orbit coupling is left out, which can move the gradients at and beside Hf. In our tests it moved some heavy elements' by next to nothing, and Bi's in Bi₂Se₃ by over half.", "The remaining notes are on the crystal's structure and ground state.", "The gap in r²SCAN+rVV10 is typically 20 to 30% too narrow, by our tests."], "caution": "Some of these results are doubtful; see the notes after them.", "values": {"sites": {"Cs": {"Vzz_1e21_V_per_m2": 6.76, "asymmetry": 0.82, "isotope": "133Cs", "quadrupole_coupling_size_MHz": 0.561, "highest_NQR_line_MHz": 0.112}, "Be": {"Vzz_1e21_V_per_m2": -0.066, "asymmetry": 0.02, "isotope": "9Be", "quadrupole_coupling_size_MHz": 0.085, "highest_NQR_line_MHz": 0.042}, "Hf": {"Vzz_1e21_V_per_m2": -18.2, "asymmetry": 0.14, "isotope": "177Hf", "quadrupole_coupling_size_MHz": 1486, "highest_NQR_line_MHz": 318}, "S": {"Vzz_1e21_V_per_m2": 5.03, "asymmetry": 0.4, "Vzz_axis": "towards a neighbouring Be", "isotope": "33S", "quadrupole_coupling_size_MHz": 8.45, "highest_NQR_line_MHz": 4.33}}}, "structure": {"origin_choice": 2, "cell": {"a": 5.661, "b": 13.914, "c": 24.891}, "sites": [["Cs", "16g", 0.125, 0.125, 0.449], ["Be", "8a", 0.125, 0.125, 0.125], ["Hf", "8b", 0.125, 0.125, 0.625], ["S", "32h", 0.099, 0.2849, 0.325]], "relaxed_in": "r²SCAN+rVV10", "starting_structure": "a calculated one from the Alexandria database"}, "ground_state": {"method": "r²SCAN+rVV10", "program": "dft", "energy_above_hull_meV_per_atom": 85, "magnetic_order": "none"}, "notes_on_the_results": {"notes": ["By Löwdin's projections, S's p orbital along the axis of Vzz holds 1.45 electrons, and the two across it 1.58 each on average. These counts move charge from anions to cations, so they compare only between sites with like neighbours, and to about 0.03 electron. In our tests an imbalance of under 0.2 electron followed the gradient poorly.", "Where the asymmetry is near 1, Vzz's sign and axis say little."]}, "run_times": {"this_property": ["r²SCAN+rVV10 single point with electric field gradients (16 atoms, 80 k-points): 13 s on 16 vCPUs (Intel Xeon).", "r²SCAN+rVV10 single point (16 atoms, 80 k-points): 22 s on 16 vCPUs (Intel Xeon).", "Together these used 9.3 vCPU-minutes."]}}